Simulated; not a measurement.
{"formula": "CaY2S4", "space_group": "Cmcm", "property": "effective masses", "method": {"name": "r²SCAN without spin–orbit coupling or phonons, as the bare bands' conductivity masses, averaged over each edge's carriers at 300 K", "program": "The DFT code and BoltzTraP2 26.3.1", "known_error": "In our tests against HSE06 with spin–orbit coupling, r²SCAN's mean masses were 8% off for the electrons of 12 semiconductors and 13% off for the holes of nine, which were mostly too light."}, "notes": ["A carrier's mass is the harmonic mean over directions.", "The distance to the next band is the least at one k-point, among the states within 0.1 eV of the edge.", "Coordinates of k are in the reciprocal axes of the conventional cell.", "The remaining notes are on the crystal's structure and ground state.", "The gap in r²SCAN is typically 20 to 30% too narrow, by our tests."], "caution": "The crystal's structure or ground state is in some doubt; see the notes after the results.", "structure": {"cell": {"a": 3.897, "b": 12.9, "c": 13.263}, "sites": [["Ca", "4c", 0, 0.1137, 0.25], ["Y", "8f", 0, 0.3662, 0.0715], ["S", "4a", 0, 0, 0], ["S", "4c", 0, 0.4611, 0.25], ["S", "8f", 0, 0.2727, 0.6177]], "relaxed_in": "r²SCAN", "starting_structure": "a calculated one from the Alexandria database"}, "values": {"electron_mass_mₑ": 0.61, "electron_masses_by_direction_mₑ": {"along a": 0.31, "along b": 0.85, "along c": 1.8}, "electron_density_of_states_mass_mₑ": 0.78, "effective_density_of_conduction_states_at_300_K_per_cm3": 1.7e+19, "conduction_bottom_at": "zone-boundary point k = (0, 1, 0)", "distance_to_the_next_conduction_band_eV": 0.02, "hole_mass_mₑ": 0.91, "hole_masses_by_direction_mₑ": {"along c": 0.4, "along b": 1.9, "along a": 4.0}, "hole_density_of_states_mass_mₑ": 1.4, "effective_density_of_valence_states_at_300_K_per_cm3": 4.3e+19, "valence_top_at": "Γ", "distance_to_the_next_valence_band_eV": 0.13}, "ground_state": {"method": "r²SCAN", "program": "dft", "energy_above_hull_meV_per_atom": 15, "magnetic_order": "none"}, "notes_on_the_results": {"notes": ["The remaining notes are on the crystal's structure and ground state.", "The crystal lies 15 meV per atom above another structure of this formula, one from the Materials Project in space group Pnma."]}, "run_times": {"this_property": ["r²SCAN single point with band energies, 6 runs (14 atoms, 40 k-points): from 8 s (bands at 109 k-points) to 17 s (bands at 320 k-points) on 16 vCPUs (AMD EPYC), summing to 78 s.", "BoltzTraP2, band interpolation and Boltzmann transport (14 atoms, 6 bands, 532 irreducible k-points): 16 s on 4 vCPUs (AMD EPYC).", "Together these used 22 vCPU-minutes."]}}